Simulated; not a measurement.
{"formula": "HfZr2Ni4Sb4", "space_group": "I-42m", "property": "Bader charges", "method": {"name": "r²SCAN, with Bader's analysis of the density", "program": "our DFT code", "known_error": "In our tests on over 100 crystals, our DFT code's and VASP's mean charges of an element differed by 0.01 e in the median, and by about 0.3 e at most, in perchlorates, where our DFT code's match a calculation with all the electrons."}, "notes": ["Sites are numbered by element in the order of the structure's list, and are given only where an element's atoms differ by 0.05 e or more.", "A Bader charge is not an oxidation state: in a salt it's usually smaller, and in an alloy it also counts how the atoms share the space.", "Our own script averages the atoms' charges, and gives any maximum of the density on a bond between two like atoms of a non-metal or metalloid to those atoms.", "The values leave out spin–orbit coupling."], "caution": "The crystal's structure or ground state is in some doubt; see the notes after the results.", "values": {"mean_charges_e": {"Hf": 1.62, "Zr": 1.56, "Ni": -0.73, "Sb": -0.46}, "charges_of_unlike_sites_e": {"Sb1": -0.49, "Sb2": -0.43}, "mean_basin_volumes_Å3": {"Hf": 14.6, "Zr": 14.4, "Ni": 16.3, "Sb": 27.9}}, "structure": {"cell": {"a": 6.059, "c": 11.991}, "sites": [["Hf", "2a", 0, 0, 0], ["Zr", "4d", 0, 0.5, 0.25], ["Ni", "8i", 0.239, 0.239, 0.1283], ["Sb", "4c", 0, 0.5, 0], ["Sb", "4e", 0, 0, 0.2624]], "relaxed_in": "r²SCAN", "starting_structure": "a calculated one from the Open Quantum Materials Database"}, "ground_state": {"method": "r²SCAN", "program": "our DFT code", "energy_above_hull_meV_per_atom": 1, "magnetic_order": "none"}, "notes_on_the_results": {"notes": ["The remaining notes are on the crystal's structure and ground state.", "Without spin–orbit coupling, a narrow gap in r²SCAN of a compound of Sb, Te, Hg or Tl can be too wide as well as too narrow."]}, "run_times": {"this_property": ["Our DFT code, r²SCAN single point with Bader charges (11 atoms, 200 k-points): 42 s on 4 vCPUs (AMD EPYC)."]}}